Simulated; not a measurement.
{"formula": "Ni2NbSn", "space_group": "Fm-3m", "property": "surface energy and work function", "of": {"face": "(1 0 0)", "termination": "half a plane of Ni, with NbSn at 1.54 Å beneath it as cut"}, "method": {"name": "r²SCAN on a slab", "program": "dft", "known_error": "In our r²SCAN tests, work functions were 0.2 eV too low on average and up to 0.7 (37 faces of 16 crystals), and five elements' mean surface energies within 21% of measurement; compounds' are untested."}, "notes": ["The slab has no spin, so any moment that Ni would take up at the face is left out.", "The surface stress is rough: in our test on one face of a metal, it went from 0.8 to 1.9 N/m with the mesh and the thickness.", "The cut leaves half of one plane on each side, and a face that ends in a whole plane can have very different values.", "The cut breaks 21.2 Ni–Nb (2.66 Å), 21.2 Ni–Ni (3.07 Å), 21.2 Ni–Sn (2.66 Å) and 10.6 Nb–Sn (3.07 Å) bonds per nm², for the two new faces together.", "The slab is bare and stoichiometric. A learned potential (PET-OMat) chose its cut and starting positions, from which r²SCAN relaxed it. A reconstruction may have been missed, and no other thickness was tried.", "The values leave out spin–orbit coupling.", "The remaining notes are on the crystal's structure and ground state.", "A real form can lie above another if it is made at high pressure or temperature. DFT can also misrank two forms, as r²SCAN puts rutile above anatase, and hcp Co above bcc."], "structure": {"cell": {"a": 6.149}, "sites": [["Ni", "8c", 0.25, 0.25, 0.25], ["Nb", "4a", 0, 0, 0], ["Sn", "4b", 0.5, 0.5, 0.5]], "relaxed_in": "r²SCAN", "starting_structure": "a measured one from the Crystallography Open Database", "slab": {"atoms": 40, "thickness_A": 15.4, "surface_cell": {"a": 6.15, "b": 6.15, "gamma": 90.0}}}, "values": {"surface_energy_J_per_m2": 1.93, "work_function_eV": 4.67, "tensile_surface_stress_averaged_over_directions_N_per_m": 0.4, "outer_atoms_move_out_from_slab_middle_A": {"Ni": -0.5}}, "ground_state": {"method": "r²SCAN", "program": "dft", "energy_above_hull_meV_per_atom": 88, "magnetic_order": "none"}, "notes_on_the_results": {"notes": ["Another cut of this face gives 1.99 J/m², as the mean of its two sides.", "Another cut of this face gives 1.85 J/m².", "The remaining notes are on the crystal's structure and ground state.", "Another structure of this formula, one from Alexandria in space group P6_3/mmc, lies 47 meV per atom below the crystal."]}, "run_times": {"this_property": ["The learned potential PET-OMat, first guess at the structure, which DFT may not use (4 atoms): 8 s on 4 vCPUs (Intel Xeon).", "The learned potential PET-OMat, screening and relaxations of candidate slabs, 3 runs (at most 112 atoms): from 33 s (1 face) to 2.0 min (8 faces) on 16 vCPUs, summing to 3.4 min.", "r²SCAN relaxation in a fixed cell, 6 runs (cell with vacuum): from 18 s (16 atoms, 81 k-points, 5 steps) to 77 s (40 atoms, 36 k-points, 5 steps) on 16 vCPUs (AMD EPYC), summing to 4.7 min.", "r²SCAN single point, 6 runs: from 25 s (20 atoms, 169 k-points, cell with vacuum) to 87 s (40 atoms, 81 k-points, cell with vacuum) on 16 vCPUs (AMD EPYC), summing to 5.8 min.", "r²SCAN single point, 5 runs: from 41 s (4 atoms, 3,211 k-points) to 74 s (4 atoms, 3,510 k-points) on 4 vCPUs (AMD EPYC), summing to 5.0 min.", "Together these used 4.0 vCPU-hours.", "These runs were for 6 cuts of its faces together."]}}